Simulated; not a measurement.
{"formula": "MgCu5", "space_group": "C2/m", "property": "orbital make-up of the electronic states", "method": {"name": "r²SCAN, with Löwdin's projections of the states", "program": "our DFT code", "known_error": "In our tests on 61 crystals, our DFT code and VASP agreed within 0.05 eV on a centre and 1 point on a share nine times in ten, but another choice of orbitals often changes a share by 10 to 60% of itself, and typically moves a centre by 0.1 eV, or by 0.3 for an early metal's d and 0.7 for a metal's p."}, "notes": ["Our DFT code projects the states on free atoms' orbitals, made orthogonal by Löwdin's method, and our own script averages over energy, so counts and shares are approximate.", "A shell's centre is the mean energy of the middle 80% of its filled states, over all its element's atoms, and its marks are the means around their 10% and 90% points. Its count includes its share of the bonds, so a formally empty shell has one too.", "Energies are from the Fermi level, and states are counted down to −12 eV. A shell may have gaps between its marks, so its centre is a mean and needn't be a level. Weight in a distant band can pull a mark far out, and the centre too.", "Densities of states are of both spins, and are converged to about 5%, except beside narrow peaks and in dips. Those at the Fermi level are averaged over about 0.1 eV, so beside a steep edge they take in its tail."], "caution": "Some of these results are doubtful; see the notes after them.", "values": {"filled_shells": {"Cu 3d": {"electrons_per_atom": 9.8, "centre_eV": -3.12, "lower_mark_eV": -4.5, "upper_mark_eV": -2.0}}, "states_at_the_fermi_level_per_eV_per_atom": 0.29, "mean_states_per_eV_per_atom_in_ranges_from_the_fermi_level": {"−1.5 to 0 eV": 0.33, "−0.3 to 0 eV": 0.3, "0 to 0.3 eV": 0.29, "0 to 1.5 eV": 0.27}, "shares_at_the_fermi_level_percent": {"Cu 3d": 25, "the rest": 75}, "states_at_the_fermi_level_per_eV_per_atom_of_its_element": {"Cu 3d": 0.088}}, "structure": {"cell": {"a": 8.223, "b": 3.679, "c": 5.199, "beta": 108.82}, "sites": [["Mg", "2a", 0, 0, 0], ["Cu", "2c", 0, 0, 0.5], ["Cu", "4i", 0.3258, 0, 0.6573], ["Cu", "4i", 0.3356, 0, 0.178]], "relaxed_in": "r²SCAN", "starting_structure": "a calculated one from the Alexandria database"}, "ground_state": {"method": "r²SCAN", "program": "our DFT code", "energy_above_hull_meV_per_atom": 50, "magnetic_order": "none"}, "notes_on_the_results": {"notes": ["Within 1.5 eV of the Fermi level the density of states, per eV and atom and averaged over about 0.1 eV, is highest (0.46) at the lower end of that range. Within 1.5 eV of the Fermi level it is lowest (0.24) at the upper end of that range.", "The rest of the states lies in shells that aren't named, such as most elements' outer s, or in no orbital, as between the atoms. At the Fermi level it is so large that the named shells are a poor description. Most metals' empty p shells aren't projected on, so their neighbours' counts and shares take in part of that weight."]}, "run_times": {"this_property": ["Our DFT code, r²SCAN single point with density of states (6 atoms, 847 k-points, 5,600-point k-mesh for the density of states): 35 s on 16 vCPUs (AMD EPYC)."]}}